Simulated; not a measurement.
{"formula": "EuInCl3", "space_group": "Cmcm", "property": "Mössbauer parameters", "of": {"nucleus": "151Eu"}, "method": {"name": "r²SCAN+rVV10", "program": "dft", "known_error": "In our tests its isomer shifts missed 26 measured ones by 1.3 mm/s on average, of a range of 14."}, "notes": ["The parameters are for atoms at rest. Velocities are for the γ ray of 21.54 keV. The coupling is eQVzz, for the ground level's tabulated quadrupole moment Q of +903 mb (Stone, IAEA, INDC(NDS)-0833, 2021).", "The isomer shift is against EuF₃, from the density at the nucleus by a straight line that is fitted to the measured shifts of 26 sites. It spreads the shifts of Eu(II) about half as widely again as they are measured. For Eu(III) it has held only in oxides and a fluoride. Beside Cl and Br, r²SCAN left that ion partly divalent, and its shift 4 mm/s too low. We haven't compared this nucleus's calculated couplings with measured ones.", "Spin–orbit coupling is left out, which can move the gradients at and beside Eu and In. In our tests it moved some heavy elements' by next to nothing, and Bi's in Bi₂Se₃ by over half.", "The gradients are those of the magnetic state, whose order, uneven filling of the orbitals or slight distortion can give a site a gradient or an asymmetry that the structure's symmetry forbids.", "The remaining notes are on the crystal's structure and ground state.", "r²SCAN can make the volume of a compound of divalent Eu 5% too small.", "r²SCAN puts europium's filled 4f states too high, so the real gap may be much wider than r²SCAN's.", "r²SCAN+rVV10 can choose the wrong magnetic order, or give one to a crystal that really has none."], "caution": "The crystal's structure or ground state is in some doubt; see the notes after the results.", "values": {"sites": {"Eu": {"isomer_shift_mm_per_s": -13.3, "quadrupole_coupling_mm_per_s": 8.12, "Vzz_1e21_V_per_m2": 6.46, "asymmetry": 0.4, "Vzz_axis": "at 61° to its shortest bond (to Cl)"}}}, "structure": {"cell": {"a": 4.254, "b": 13.158, "c": 10.542}, "sites": [["Eu", "4a", 0, 0, 0], ["In", "4c", 0, 0.2536, 0.25], ["Cl", "4c", 0, 0.9213, 0.25], ["Cl", "8f", 0, 0.3604, 0.5469]], "relaxed_in": "r²SCAN+rVV10", "starting_structure": "a calculated one from the Open Quantum Materials Database"}, "ground_state": {"method": "r²SCAN+rVV10", "program": "dft", "energy_above_hull_meV_per_atom": 84, "magnetic_order": "ferromagnetic", "kind_of_order_is_decided_in_this_method": false}, "notes_on_the_results": {"notes": ["No hyperfine field is given, since in our tests at Eu and Gd its contact part was 3 to 8 times the whole measured field.", "The remaining notes are on the crystal's structure and ground state.", "The magnetic order is undecided, since the lowest states are too close to rank with confidence.", "The gap depends on the order: in r²SCAN+rVV10 and on the same k-points, another state, with opposed spins and no net moment, has a gap that is 0.08 eV wider."]}, "run_times": {"this_property": ["r²SCAN+rVV10 single point with electric field gradients (10 atoms, 160 k-points, spin-polarised): 31 s on 16 vCPUs (AMD EPYC)."]}}